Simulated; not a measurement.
{"formula": "C16H20CuMo6N6O22", "space_group": "P-1", "property": "band gap", "method": {"name": "HSE06, without phonons or spin–orbit coupling", "program": "dft", "known_error": "In our tests on nine magnetic oxides of copper, HSE06's gap was always wider than the measured one, by 1.4 eV on average."}, "notes": ["Excitations within a partly filled d shell can absorb light far below this gap.", "Coordinates of k are in the reciprocal axes of the conventional cell.", "The remaining notes are on the crystal's structure and ground state.", "r²SCAN binds monovalent Cu in oxides too weakly against divalent Cu and the metal, by about 0.1 eV for each Cu atom in our test against measurement. So it makes Cu₂O unstable against CuO and Cu, though the real one is stable.", "r²SCAN+rVV10 can choose the wrong magnetic order, or give one to a crystal that really has none."], "caution": "The crystal's structure or ground state is in some doubt; see the notes after the results.", "structure": {"cell": {"a": 7.606, "b": 9.802, "c": 10.322, "alpha": 106.11, "beta": 92.3, "gamma": 98.62}, "sites": [["Cu", "1a", 0, 0, 0], ["Mo", "2i", 0.0072, 0.8996, 0.6148], ["Mo", "2i", 0.3031, 0.1963, 0.6412], ["Mo", "2i", 0.491, 0.077, 0.359], ["C", "2i", 0.1542, 0.7247, 0.8856], ["C", "2i", 0.1705, 0.6103, 0.2955], ["C", "2i", 0.1841, 0.6463, 0.0657], ["C", "2i", 0.2133, 0.6156, 0.9289], ["C", "2i", 0.2186, 0.5393, 0.3855], ["C", "2i", 0.2254, 0.5726, 0.1642], ["C", "2i", 0.3254, 0.461, 0.128], ["C", "2i", 0.373, 0.3959, 0.2229], ["O", "2i", 0.0008, 0.7203, 0.5918], ["O", "2i", 0.0208, 0.0314, 0.2145], ["O", "2i", 0.0471, 0.128, 0.593], ["O", "2i", 0.2542, 0.9568, 0.6191], ["O", "2i", 0.2607, 0.0922, 0.4146], ["O", "2i", 0.2545, 0.1059, 0.0134], ["O", "2i", 0.3096, 0.235, 0.8154], ["O", "2i", 0.3329, 0.3599, 0.6076], ["O", "2i", 0.4264, 0.7451, 0.6201], ["O", "2i", 0.449, 1.0042, 0.187], ["O", "2i", 0.4817, 0.8737, 0.4028], ["N", "2i", 0.0921, 0.8163, 0.9882], ["N", "2i", 0.1091, 0.7668, 0.0957], ["N", "2i", 0.3198, 0.4367, 0.348], ["H", "2i", 0.0778, 0.8281, 0.1859], ["H", "2i", 0.0917, 0.6948, 0.3296], ["H", "2i", 0.1516, 0.7398, 0.7861], ["H", "2i", 0.1803, 0.5627, 0.4878], ["H", "2i", 0.2662, 0.5249, 0.8681], ["H", "2i", 0.2925, 0.1348, 0.9336], ["H", "2i", 0.3567, 0.3882, 0.4186], ["H", "2i", 0.3657, 0.4236, 0.0265], ["H", "2i", 0.3429, 0.0577, 0.0454], ["H", "2i", 0.4538, 0.3122, 0.2038]], "relaxed_in": "r²SCAN+rVV10", "starting_structure": "a measured one from the Crystallography Open Database"}, "values": {"band_gap_eV": 3.82, "gap_type": "direct", "valence_top_at": "zone-boundary point k = (0.5, −0.5, 0.5)", "conduction_bottom_at": "zone-boundary point k = (0.5, −0.5, 0.5)", "least_direct_gap_eV": 3.82, "sizes_of_the_largest_moments_within_atomic_spheres_μB": {"Cu": 0.79}}, "ground_state": {"method": "r²SCAN+rVV10", "program": "dft", "energy_above_hull_meV_per_atom": 165, "band_gap_eV": 1.29, "magnetic_order": "ferromagnetic", "kind_of_order_is_decided_in_this_method": false}, "notes_on_the_results": {"notes": ["Both edges belong to the minority spin.", "The conduction bands are as low at the zone-boundary point k = (0.5, 0, −0.5), to within 0.01 eV.", "The remaining notes are on the crystal's structure and ground state.", "The magnetic order is undecided, since the lowest states are too close to rank with confidence. The spins lie 7.6 Å or more apart and hardly couple, so they would be paramagnetic at all but the lowest temperatures."]}, "run_times": {"this_property": ["HSE06 single point with band energies (71 atoms, 12 k-points, bands at 6 k-points, spin-polarised): 97 s on 32 vCPUs (AMD EPYC)."]}}